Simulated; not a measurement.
{"formula": "Li3PaV2S6", "space_group": "C2/m", "property": "refractive index and optical absorption", "method": {"name": "r²SCAN by independent particles, moved to HSE06's gap, without excitons, local fields, phonons or spin–orbit coupling", "program": "dft", "known_error": "We have no test on magnets, and in our tests on 54 other crystals with direct gaps over 1.2 eV, it missed the refractive index measured below the gap by 3% on average."}, "notes": ["In a magnet one shift for all transitions is crude, and those within an ion's own shell, which colour many such crystals, are missing. If p, d or f levels of Pa form a band edge, spin–orbit coupling mixes them, which can brighten a weak or forbidden transition, though not one that parity forbids. r²SCAN misplaces the f levels of Pa, so the transitions from or to them are unreliable.", "Spin–orbit coupling, which is left out, narrows the band gap by an estimated 0.17 eV, and may move the onsets by as much.", "HSE06 can open a false gap in a magnetic chalcogenide, pnictide or intermetallic compound of V, Cr, Fe, Co or Ni that is really a metal, or make a real gap far too wide: in one of our tests three times the measured one.", "The onsets share the error of HSE06's gap. In our tests on 44 magnetic insulators of 3d metals, HSE06 missed the measured gap, mostly an edge of absorption, by 0.7 eV on average, and was usually too wide.", "Coordinates of k are in the reciprocal axes of the conventional cell.", "The remaining notes are on the crystal's structure and ground state.", "Few compounds of Pa have been made, so a missing competing phase is likelier than usual.", "With spin–orbit coupling a gap in r²SCAN is usually too narrow, so it needn't be nearer the real one than the gap without.", "r²SCAN can choose the wrong magnetic order, or give one to a crystal that really has none."], "caution": "The crystal's structure or ground state is in some doubt; see the notes after the results.", "structure": {"cell": {"a": 6.267, "b": 10.852, "c": 6.542, "beta": 108.53}, "sites": [["Li", "2a", 0, 0, 0], ["Li", "4g", 0, 0.3322, 0], ["Pa", "2d", 0, 0.5, 0.5], ["V", "4h", 0, 0.1665, 0.5], ["S", "4i", 0.232, 0, 0.7417], ["S", "8j", 0.2459, 0.1742, 0.2595]], "relaxed_in": "r²SCAN", "starting_structure": "a calculated one from the Alexandria database"}, "values": {"refractive_index_at_long_wavelengths": 2.61, "electronic_permittivity": 6.82, "refractive_index_at_589_nm": 2.93, "refractive_index_at_589_nm_by_polarisation": {"perpendicular to the ab plane": 2.56, "along b": 3.09, "along a": 3.1}, "birefringence_at_long_wavelengths": 0.319, "birefringence_at_589_nm": 0.54, "abbe_number": null, "onset_of_direct_absorption_at_1_per_μm_eV": 2.48, "onset_above_band_gap_eV": 0.04, "onset_of_direct_absorption_at_10_per_μm_eV": 2.52, "direct_absorption_at_589_nm_per_μm": 0, "efficiency_of_an_ideal_solar_cell_0.5_μm_thick_by_direct_absorption_percent": 12.0}, "ground_state": {"method": "r²SCAN", "program": "dft", "energy_above_hull_meV_per_atom": 0, "magnetic_order": "antiferromagnetic"}, "notes_on_the_results": {"notes": ["Every transition is moved up by 1.21 eV, which makes the least direct gap 2.48 eV, as in HSE06. The band gap in HSE06 is 2.44 eV, and without phonons nothing is absorbed between the two.", "The transition across r²SCAN's least direct gap, at a point near k = (0.23, 0, 0.25), is weak: its Kane energy 2|p|²/m is 0.02 eV, as a mean over polarisations. No transition at that point up to 3.0 eV higher has a mean Kane energy of 1 eV. But absorption is strong just above that gap, so the transition across the least direct gap doesn't describe the edge.", "Up to 9 eV, the mean ε₂, smoothed by 0.1 eV, has peaks of 7.4 at 3.0 eV, 7.5 at 5.9 eV and 7.7 at 6.8 eV.", "The mean index rises by 0.5776 from 656 to 486 nm, for an Abbe number of 3.3, which doesn't count, since the crystal absorbs at or near those wavelengths.", "Sunlight (AM1.5G) offers 6.9 mA/cm² above the band gap of 2.44 eV, of which a film 500 nm thick on a mirror, with no reflection at its front, absorbs 6.1. With only the radiative loss of a perfect absorber with that gap, a film's efficiency would be 12.0%.", "The remaining notes are on the crystal's structure and ground state.", "Without a U, the gap in r²SCAN of a compound with moments on an open d shell can be several times too narrow."]}, "run_times": {"this_property": ["HSE06 single point with band energies (12 atoms, 36 k-points, bands at 7 k-points, spin-polarised): 5.6 min on 16 vCPUs (Intel Xeon).", "r²SCAN single point with independent-particle optics, 2 runs (12 atoms, 192 k-points, spin-polarised): 47 s (1 k-point for the optics, 39 empty bands) and 7.8 min (65 empty bands, k·p interpolation between the k-points) on 16 vCPUs.", "Together these used 3.8 vCPU-hours."]}}